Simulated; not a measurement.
{"fragment": "H", "formula": "H", "covered_by": "Si*, 16 in the cell, or 10.1 a nm²", "face": "PtSi(011)", "about": "Part of a network of reactions for the thermal atomic layer deposition of PtSi on itself. The slab was cut from the crystal at rev-vdW-DF2's lattice (a = 5.657, b = 3.626, c = 5.967 Å), and is 8.2 Å thick, with its lowest 50% of atoms held and Si outermost. In rev-vdW-DF2 it had the lowest surface energy of 37 endings of 9 low-index faces that aren't polar, each in its smallest cell, at chemical potentials midway between those of the film's equilibria with its two neighbouring solids. In rev-vdW-DF2's tests of this slab with Cl, CO and an adatom, a finer k-mesh than the energies' moved an energy of adsorption by up to 0.02 eV (1.4%), and more held layers by 0.11 eV (9.7%), where the percentages are of those energies' mean size.", "method": "Plane-wave PAW DFT in our DFT code. rev-vdW-DF2 made the structures and vibrations, from starts that learned potentials proposed, and r²SCAN+rVV10, optB88-vdW and RPBE are single points on those structures. optB88-vdW is close kin to rev-vdW-DF2, so their agreement shows little. RPBE has no dispersion, so it binds large fragments too weakly, to the slab and to each other. A star marks what is adsorbed. Energies are electronic, with no zero-point energy unless they say so. PET-MAD ran with D3 dispersion. The slab is Pt48Si48, with its lowest 48 atoms held, in a cell of 1.58 nm² by 25 Å, with a dipole correction. Its k-mesh is 2×2 shifted for structures and 2×2 shifted for energies, which are extrapolated from a Gaussian smearing of 0.2 eV. Each energy had a search for lower electronic states. rev-vdW-DF2's also tested for a magnet, and the other methods have spin only where it found one. In a bond or a structure the slab's atoms are marked (s) and the layer's (l), and z is from the slab's highest atom under the layer alone. Atoms count as bonded within 1.22 times the sum of their covalent radii plus 0.1 Å, and hollows of different stacking aren't told apart. Wavenumbers are with the slab held still, so by the reduced mass the stretch of a bond to one of its atoms is too low, by up to about half where that atom is much the lighter. The layer is held still too, so the stretch of a heavy atom's bond to one of its light atoms can be several times too low. The layer serves as the surface. Its atoms stay near their places in the lowest arrangement found in which all touch the slab, and none of the slab's moves by over about 1.8 Å. Each energy is taken against that layer alone. Whatever the equation names is added to the whole layer. Whether such a layer would form, or last at a process's temperature, isn't tested here.", "the_layer_alone_in_rev-vdW-DF2": {"copies_by_their_bonds": {"Si to 2 Pt and 1 Si": 7, "Si to 1 Pt and 1 Si": 6, "Si to 1 Pt": 1, "Si to 1 Pt and 2 Si": 1, "Si to 2 Pt": 1}, "contacts_of_bonding_length_between_copies": {"Si–Si": 17}}, "known_errors": ["Against 9 binding energies of H, O and small molecules on Ru, Rh and Ir, derived from measurements, the mean absolute error was 0.33 eV (29% of the mean size) in rev-vdW-DF2, 0.49 (43%) in r²SCAN+rVV10, 0.33 (29%) in optB88-vdW and 0.29 (25%) in RPBE. In rev-vdW-DF2, all of them were too strong. RPBE's error is mostly that of NH₃ and two alkanes, which it binds too weakly or not at all. In rev-vdW-DF2, 7 differences between them of over 0.2 eV (0.61 on average) were 25% off, and 100% had the right sign. So rev-vdW-DF2 missed our pass mark (0.2 eV and 25%, with differences under 50% off and 85% right in sign). Trends between faces are barely tested. No measured case had a halogen, a precursor or a large ligand, or was on Mo or a compound.", "That check is of clean faces. Among spectators only two values were checked, water's binding among O on Ru and CO's barrier to burning among O on Rh (with 0.44 of a layer, against the measured 0.5), and the mean absolute error was 0.18 eV (20% of the mean size) in rev-vdW-DF2, 0.33 (37%) in r²SCAN+rVV10, 0.18 (21%) in optB88-vdW and 0.27 (30%) in RPBE. These are too few for a pass.", "A lower arrangement may exist. A fragment that is no step's reactant has seldom had such a start.", "Of 161 random states and tops on covered faces, a search twice as long from another seed found one lower by over 0.1 eV for 29 (18%), by 1.12 eV at most, and only a higher one for 25. It found one for 1 of the 2 that had none.", "In 14 random cases with no spin in the narrower cells, VASP's r²SCAN+rVV10 gave the saddles' heights over their two ends within 0.008 eV of this program's on average (1.0% of their mean size), and 0.04 eV at worst."], "search": "The learned potential PET-MAD relaxed 32 starts. Another learned potential relaxed the lowest again, with more starts. DFT relaxed 3 of the proposed structures.", "reaction": "0.5 H2(g) → H*", "its_energy_eV": {"covered": {"rev-vdW-DF2": -0.47, "r²SCAN+rVV10": -0.52, "optB88-vdW": -0.48, "RPBE": -0.42, "range": "0.10 eV, 21% of their mean size (0.05 eV without RPBE)", "signs": "agree"}, "clean": {"rev-vdW-DF2": -0.64, "r²SCAN+rVV10": -0.82, "optB88-vdW": -0.64, "RPBE": -0.59}}, "rise_from_the_clean_face_eV": {"rev-vdW-DF2": 0.18, "r²SCAN+rVV10": 0.3, "optB88-vdW": 0.15, "RPBE": 0.17, "range": "0.15 eV, 75% of their mean size (0.15 eV without RPBE)", "signs": "agree"}, "in_rev-vdW-DF2": {"bonded": "H to 1 Si", "bonded_on_the_clean_face": "H to 1 Si", "bonds_to_the_slab_Å": {"H1–Si(l)": [1.51]}, "bader_charge_e": -0.62, "work_function_eV": {"the_layer_alone": 4.59, "with_it": 4.62}, "wavenumbers_cm-1": "449 618 2013", "structure_Å": "H1 0.00 0.00 3.10; Si(l) -0.16 0.50 1.69"}, "run_times": ["a search for a fragment's layers with the learned potential PET-MAD (124 atoms): 2,722 s on 16 vCPUs (AMD EPYC).", "anneals by molecular dynamics, and relaxations with a learned potential, and not DFT (112 atoms): 115 s on one shared H100.", "relaxations with a learned potential, and not DFT, 2 runs (112 to 113 atoms): 2 to 6 s each on one shared H100.", "rev-vdW-DF2 relaxation of a slab in our DFT code, 8 runs (112 to 113 atoms): 86 to 208 s each on 16 vCPUs (AMD EPYC, Intel Xeon).", "rev-vdW-DF2 single point on a slab in our DFT code, with a search for lower electronic states, 3 runs (112 to 113 atoms): 136 to 461 s each on 16 vCPUs (AMD EPYC, Intel Xeon).", "a search for a fragment's poses with the learned potential PET-MAD (113 atoms): 121 s on 16 vCPUs (AMD EPYC).", "r²SCAN+rVV10 single point on a slab in our DFT code, with a search for lower electronic states, 2 runs (112 to 113 atoms): 164 to 211 s each on 16 vCPUs (AMD EPYC).", "optB88-vdW single point on a slab in our DFT code, with a search for lower electronic states, 2 runs (112 to 113 atoms): 63 to 80 s each on 16 vCPUs (AMD EPYC, Intel Xeon).", "RPBE single point on a slab in our DFT code, with a search for lower electronic states, 2 runs (112 to 113 atoms): 40 to 43 s each on 16 vCPUs (AMD EPYC).", "rev-vdW-DF2 force constants of an adsorbate by finite differences in our DFT code (113 atoms): 132 s on 16 vCPUs (AMD EPYC)."]}